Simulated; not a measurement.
{"material": "amorphous SiO₂/largely crystalline HfO₂ with an oxide layer of 75% Na and 25% Mo", "family": "dipole layers between amorphous silica and largely crystalline hafnia", "design": {"dopant": "Na", "codopant": "Mo", "share": 25}, "added_cations_1e14_per_cm2": {"Mo": 1.81, "Na": 5.44}, "method": "Learned potentials made this structure. NEP89 quenched the two films, and PET-MAD relaxed them, and then, with every mass set to 25 u, melted the middle of the stack at 5000 K, held it at 3200 K for 4.5 ps, cooled it to 1400 K in 9 ps and then to 100 K, and relaxed it. r²SCAN at 500 eV (PAW, Γ point, dipole correction) then relaxed it for up to 12 steps, towards 0.12 eV/Å. Atoms tagged 0 stayed where the potentials put them, and those tagged 2 moved as one body. The undoped stacks' and crystalline oxides' values were calculated beforehand in the DFT code, with the same PAW files. A threshold shift is the vacuum step of a blank, which is the same stack with a layer of HfO₂, less this stack's.", "check_against_measurements": "This method missed its check: for six elements, differences between mean shifts were 0.32 V off, where 0.25 was allowed and predicting no change gives 0.44. That supports a large change's direction, and not its size. The other quantities are unchecked. No measured shift was compared for Mo. No measured shift was compared for Na.", "limits": "There is no silicon channel, gate metal or fixed charge, and the layer was put at the interface by hand. The potentials have no explicit long-range electrostatics. PET-MAD's energies favour large dipoles more than r²SCAN's do, so it probably exaggerates differences between layers. The slab's free faces can set its gap. The melt's height is fixed by an assumed volume for each oxide, which the added thickness mostly repeats.", "note": "This is one small glass. Its step scatters from glass to glass by 0.6 to 1.2 V, depending on the layer, so only the mean of many is a prediction. A state's shares are as the DFT code divides it among the atoms, and another division would give other shares.", "zero_of_the_shifts": "The blank only adds HfO₂ to HfO₂, which should shift nothing, yet its vacuum step lies 0.26 ± 0.05 V from that of the stack with no layer, for an unknown cause. So the zero of these shifts is unsure by about that much, and those from the blank were mostly more negative than the measured ones.", "threshold_shift_of_all_cells_V": {"mean": -1.388, "standard_error": 0.07, "cells": 127, "mean_from_the_stack_with_no_layer": -1.122}, "r2SCAN": {"vacuum_step_hafnia_less_silica_eV": -0.986, "slab_gap_eV": 2.756, "highest_filled_state_shares": {"O": 0.94, "Si": 0.04, "Hf": 0.0, "Na": 0.01, "Mo": 0.0}, "lowest_empty_state_shares": {"O": 0.39, "Si": 0.01, "Hf": 0.04, "Na": 0.01, "Mo": 0.56}, "threshold_shift_V": -0.29, "largest_force_left_eV_per_angstrom": 0.348, "dopants": {"Mo": {"effective_coordination_number": 3.7, "oxygen_bond_angstrom": 1.783, "share_of_its_oxygens_on_Si": 0.25, "share_of_its_oxygens_on_Hf": 0.38}, "Na": {"effective_coordination_number": 4.3, "oxygen_bond_angstrom": 2.435, "share_of_its_oxygens_on_Si": 0.58, "share_of_its_oxygens_on_Hf": 0.46}}, "Si_O_Si_bridges": 43, "oxygens_on_one_Si": 10, "O_O_bonds": 0}, "structure_from_the_learned_potentials": {"cell_angstrom": [10.5, 10.5, 29.0], "elements": "O O O O O O Si O Si Si Si O O O O O Si Si Si O O O O O O Si Si Si O O O Si O O O O Si O O O O Si O O O O Si Si O O Si Si O O Si O O O O O Si Si Si Si O O O Si O O O Si O O Hf O O Hf Hf Hf O O O Hf O O O O Hf O O O Hf O O Hf O O O O Hf O Hf O O Hf O O O O O O Hf Hf Hf O Hf Hf O O O Hf Hf O Hf O O O Hf O Hf O O O O O O O O Hf Hf O O Hf Na O Na O O Mo Na O O Na O Mo O Na Na O O", "tags": "01000110010010111010110110011101111010000110111101110000110000011010101022221112112112212212212122211122122221112211111112221112121121212122221111111111111111111", "positions_angstrom": [[2.609, 7.785, 8.315], [7.143, 5.182, 11.517], [5.663, 5.964, 8.532], [4.306, 8.141, 6.367], [8.296, 1.01, 6.204], [7.481, 7.853, 12.033], [8.934, 2.247, 11.171], [8.242, 5.737, 7.527], [5.286, 4.387, 8.466], [0.724, 5.979, 11.333], [10.488, 8.053, 6.481], [6.395, 3.799, 7.457], [2.951, 1.178, 12.841], [2.153, 3.563, 5.747], [5.325, 3.872, 9.981], [1.17, 9.773, 9.643], [5.624, 3.476, 14.07], [8.825, 5.439, 6.041], [1.257, 8.173, 9.155], [3.838, 4.085, 7.804], [4.592, 1.082, 10.175], [5.331, 4.978, 14.598], [0.274, 1.742, 6.037], [7.323, 2.501, 10.993], [5.079, 8.965, 12.331], [6.728, 1.001, 6.534], [0.624, 3.317, 6.281], [4.432, 8.74, 13.835], [7.886, 6.952, 9.709], [9.591, 0.789, 10.747], [6.477, 1.127, 8.162], [5.648, 0.289, 9.35], [1.117, 3.455, 14.73], [6.649, 9.9, 10.381], [4.551, 2.419, 14.66], [6.797, 8.0, 7.551], [0.51, 3.479, 9.439], [1.538, 8.068, 5.963], [9.853, 0.628, 8.231], [2.889, 5.972, 6.292], [6.051, 10.086, 6.11], [5.409, 6.354, 15.492], [1.19, 1.972, 9.691], [4.785, 4.361, 5.387], [4.523, 10.214, 14.532], [1.143, 4.706, 10.298], [3.699, 1.089, 14.206], [0.222, 0.62, 9.586], [9.567, 6.902, 5.743], [9.522, 3.315, 10.068], [6.662, 9.292, 11.885], [8.035, 6.538, 11.244], [9.976, 4.324, 5.711], [4.895, 9.647, 8.432], [7.15, 6.618, 8.344], [6.222, 2.207, 5.55], [2.899, 8.166, 13.854], [1.182, 7.324, 10.514], [7.487, 4.775, 5.278], [0.604, 3.731, 7.835], [3.409, 4.463, 6.27], [5.507, 8.925, 7.113], [6.265, 3.812, 5.836], [6.361, 3.78, 11.224], [5.434, 7.683, 14.548], [0.049, 7.833, 8.133], [9.22, 2.442, 12.734], [2.859, 7.511, 6.732], [9.565, 6.077, 11.548], [9.984, 9.557, 6.132], [7.319, 10.354, 12.946], [9.77, 0.587, 6.624], [8.927, 3.627, 21.708], [1.934, 8.878, 21.715], [7.178, 10.292, 22.193], [3.678, 1.232, 23.722], [0.176, 4.877, 19.997], [0.011, 0.693, 18.564], [1.963, 3.521, 19.613], [5.429, 2.379, 23.296], [3.999, 6.355, 16.276], [6.088, 2.133, 18.43], [3.683, 8.923, 23.673], [8.087, 1.237, 14.132], [6.766, 6.443, 16.357], [1.931, 6.156, 21.905], [7.18, 6.482, 23.717], [7.017, 7.454, 19.496], [7.179, 5.042, 22.192], [1.93, 3.628, 21.711], [9.008, 9.874, 18.014], [5.432, 3.625, 21.709], [3.679, 10.291, 22.197], [8.963, 7.234, 17.893], [8.929, 8.876, 21.711], [7.346, 5.902, 18.222], [0.181, 6.482, 23.72], [5.428, 0.904, 21.908], [7.18, 1.233, 23.718], [0.369, 2.281, 19.807], [0.223, 6.2, 18.215], [0.692, 2.19, 17.161], [8.928, 2.379, 23.293], [3.681, 3.674, 23.667], [0.162, 7.544, 19.746], [1.932, 7.627, 23.297], [1.93, 0.906, 21.907], [0.179, 1.234, 23.72], [3.681, 6.48, 23.718], [3.536, 2.46, 19.191], [1.902, 7.352, 18.021], [3.937, 7.57, 19.379], [0.18, 10.293, 22.196], [3.68, 5.042, 22.192], [8.874, 8.57, 19.561], [2.606, 1.088, 15.494], [5.259, 3.505, 19.529], [3.494, 6.032, 18.191], [7.26, 4.514, 19.956], [1.728, 10.234, 18.215], [5.672, 9.782, 17.85], [5.43, 7.628, 23.293], [1.93, 2.379, 23.295], [0.179, 8.924, 23.671], [5.424, 8.918, 19.601], [3.708, 9.99, 20.097], [9.041, 4.734, 17.984], [8.929, 0.903, 21.905], [2.005, 8.787, 19.52], [5.428, 8.876, 21.709], [7.209, 0.594, 17.887], [7.232, 10.063, 20.015], [5.43, 6.154, 21.903], [1.869, 4.766, 18.001], [7.177, 8.925, 23.668], [7.102, 2.954, 14.362], [7.18, 3.676, 23.67], [7.565, 0.557, 15.917], [0.177, 3.675, 23.667], [0.179, 5.043, 22.193], [8.93, 7.628, 23.296], [8.93, 6.155, 21.906], [0.075, 9.992, 20.147], [9.105, 3.508, 19.585], [9.921, 4.632, 13.619], [10.074, 1.049, 14.825], [8.154, 8.488, 15.962], [10.248, 8.205, 13.668], [1.024, 9.259, 15.746], [1.1, 7.932, 14.686], [2.646, 5.213, 14.521], [5.342, 3.524, 12.459], [5.39, 5.042, 18.213], [3.766, 0.696, 17.791], [0.708, 6.509, 15.74], [0.982, 1.91, 15.458], [1.343, 5.788, 12.769], [3.4, 2.623, 11.113], [3.21, 10.146, 11.166], [8.734, 1.877, 18.533], [3.578, 4.875, 20.07]]}, "structure_after_r2SCAN": {"cell_angstrom": [10.5, 10.5, 29.0], "elements": "O O O O O O Si O Si Si Si O O O O O Si Si Si O O O O O O Si Si Si O O O Si O O O O Si O O O O Si O O O O Si Si O O Si Si O O Si O O O O O Si Si Si Si O O O Si O O O Si O O Hf O O Hf Hf Hf O O O Hf O O O O Hf O O O Hf O O Hf O O O O Hf O Hf O O Hf O O O O O O Hf Hf Hf O Hf Hf O O O Hf Hf O Hf O O O Hf O Hf O O O O O O O O Hf Hf O O Hf Na O Na O O Mo Na O O Na O Mo O Na Na O O", "tags": "01000110010010111010110110011101111010000110111101110000110000011010101022221112112112212212212122211122122221112211111112221112121121212122221111111111111111111", "positions_angstrom": [[2.609, 7.785, 8.315], [7.179, 5.115, 11.497], [5.663, 5.964, 8.532], [4.306, 8.141, 6.367], [8.296, 1.01, 6.204], [7.651, 7.8, 11.988], [9.0, 2.271, 11.081], [8.242, 5.737, 7.527], [5.286, 4.387, 8.466], [0.776, 5.91, 11.319], [10.488, 8.053, 6.481], [6.395, 3.799, 7.457], [2.812, 0.76, 13.226], [2.153, 3.563, 5.747], [5.344, 3.835, 9.969], [1.176, 9.737, 9.651], [5.88, 3.122, 14.015], [8.825, 5.439, 6.041], [1.257, 8.144, 9.158], [3.838, 4.085, 7.804], [4.683, 0.949, 10.309], [5.442, 4.534, 14.67], [0.274, 1.742, 6.037], [7.393, 2.455, 10.871], [5.229, 8.813, 12.136], [6.728, 1.001, 6.534], [0.624, 3.317, 6.281], [4.612, 8.326, 13.588], [7.914, 6.895, 9.698], [9.635, 0.783, 10.733], [6.477, 1.127, 8.162], [5.709, 0.24, 9.36], [1.3, 2.946, 14.285], [6.789, 9.815, 10.251], [4.954, 1.883, 14.476], [6.797, 8.0, 7.551], [0.584, 3.447, 9.424], [1.538, 8.068, 5.963], [9.853, 0.628, 8.231], [2.889, 5.972, 6.292], [6.051, 10.086, 6.11], [5.69, 6.043, 15.273], [1.243, 1.932, 9.669], [4.785, 4.361, 5.387], [4.677, 9.699, 14.487], [1.235, 4.631, 10.332], [3.936, 0.628, 14.396], [0.248, 0.596, 9.569], [9.567, 6.902, 5.743], [9.568, 3.307, 9.956], [6.802, 9.202, 11.754], [8.105, 6.444, 11.218], [9.976, 4.324, 5.711], [4.895, 9.647, 8.432], [7.15, 6.618, 8.344], [6.222, 2.207, 5.55], [3.09, 7.796, 13.436], [1.208, 7.269, 10.504], [7.487, 4.775, 5.278], [0.604, 3.731, 7.835], [3.409, 4.463, 6.27], [5.507, 8.925, 7.113], [6.265, 3.812, 5.836], [6.418, 3.706, 11.177], [5.639, 7.185, 14.109], [0.049, 7.833, 8.133], [9.343, 2.534, 12.609], [2.859, 7.511, 6.732], [9.629, 5.951, 11.484], [9.984, 9.557, 6.132], [7.414, 10.293, 12.793], [9.77, 0.587, 6.624], [9.323, 3.341, 21.43], [2.33, 8.592, 21.437], [7.574, 10.006, 21.916], [4.074, 0.946, 23.444], [0.584, 4.588, 19.735], [0.391, 0.365, 18.161], [2.408, 3.266, 19.339], [5.825, 2.093, 23.018], [4.334, 6.27, 16.107], [6.482, 1.906, 18.096], [4.079, 8.637, 23.396], [8.427, 1.04, 13.904], [7.107, 6.179, 16.038], [2.327, 5.87, 21.628], [7.576, 6.196, 23.44], [7.378, 7.168, 19.176], [7.575, 4.756, 21.914], [2.326, 3.342, 21.433], [9.368, 9.541, 17.701], [5.829, 3.339, 21.431], [4.075, 10.005, 21.919], [9.353, 6.918, 17.623], [9.325, 8.59, 21.434], [7.723, 5.619, 17.908], [0.577, 6.196, 23.442], [5.824, 0.618, 21.63], [7.576, 0.947, 23.44], [0.848, 2.053, 19.189], [0.601, 5.899, 17.976], [0.526, 1.368, 16.319], [9.325, 2.093, 23.015], [4.077, 3.388, 23.39], [0.516, 7.258, 19.498], [2.328, 7.341, 23.02], [2.326, 0.62, 21.629], [0.575, 0.948, 23.442], [4.077, 6.194, 23.44], [3.977, 2.188, 19.003], [2.264, 7.049, 17.809], [4.306, 7.31, 19.166], [0.576, 10.007, 21.918], [4.076, 4.756, 21.914], [9.248, 8.287, 19.283], [2.966, 0.89, 15.684], [5.686, 3.255, 19.246], [3.884, 5.789, 17.98], [7.659, 4.25, 19.67], [2.1, 9.888, 17.914], [6.046, 9.532, 17.587], [5.826, 7.342, 23.016], [2.326, 2.093, 23.018], [0.575, 8.638, 23.393], [5.807, 8.644, 19.33], [4.093, 9.728, 19.824], [9.413, 4.404, 17.69], [9.326, 0.617, 21.628], [2.37, 8.507, 19.266], [5.824, 8.59, 21.431], [7.584, 0.327, 17.647], [7.611, 9.764, 19.745], [5.826, 5.868, 21.625], [2.294, 4.469, 17.698], [7.573, 8.639, 23.39], [7.399, 2.746, 14.278], [7.576, 3.39, 23.392], [8.085, 0.364, 15.697], [0.573, 3.389, 23.389], [0.576, 4.757, 21.915], [9.326, 7.342, 23.019], [9.327, 5.869, 21.628], [0.449, 9.736, 19.85], [9.507, 3.214, 19.3], [10.071, 4.455, 13.719], [10.457, 0.441, 13.866], [8.776, 8.273, 15.673], [10.274, 7.822, 13.657], [1.5, 8.924, 15.284], [1.31, 7.497, 14.357], [2.75, 4.748, 14.706], [5.477, 3.324, 12.437], [5.77, 4.778, 17.914], [4.13, 0.417, 17.662], [1.001, 6.177, 15.57], [1.292, 1.275, 14.729], [1.397, 5.768, 12.778], [3.476, 2.415, 11.33], [3.291, 9.893, 11.191], [9.062, 1.484, 18.515], [4.004, 4.627, 19.803]]}, "run_times": ["melt and quench of 2 cells with the learned potential PET-MAD, 64 runs (161 atoms): 1,928 to 7,036 s each on 4 vCPUs (AMD EPYC, Intel Xeon).", "r²SCAN relaxation, 127 runs (161 atoms): 103 to 718 s each on 16 vCPUs (AMD EPYC, Intel Xeon).", "HSE06 single point, 4 runs (161 atoms): 745 to 790 s each on 16 vCPUs (AMD EPYC, Intel Xeon)."]}